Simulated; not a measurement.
{"formula": "TaSe2", "space_group": "R3m", "property": "phonon-limited electrical resistivity", "method": {"name": "An attempt at harmonic phonons and their coupling to each spin's electrons by linear response in PBEsol, without spin–orbit coupling", "program": "dft", "known_error": "It leaves out magnons and disorder of the spins, and in our tests it gave 0.24 to 0.79 times the measured resistivities of seven magnets that are ordered at 300 K, and Fe's current a polarisation of 21%, against 77% measured in a film (arXiv:2412.20531)."}, "notes": ["It's in PBEsol since we don't run r²SCAN's linear response on magnets."], "caution": "The crystal's structure or ground state is in some doubt; see the notes after the results.", "structure": {"cell": {"a": 3.469, "c": 38.142}, "sites": [["Ta", "3a", 0, 0, 0], ["Ta", "3a", 0, 0, 0.1662], ["Se", "3a", 0, 0, 0.2903], ["Se", "3a", 0, 0, 0.4561], ["Se", "3a", 0, 0, 0.543], ["Se", "3a", 0, 0, 0.7097]], "relaxed_in": "r²SCAN+rVV10", "starting_structure": "a calculated one from the Materials Project"}, "values": {"resistivity_300K_microohm_cm": null}, "ground_state": {"method": "r²SCAN+rVV10", "program": "dft", "energy_above_hull_meV_per_atom": 9, "magnetic_order": "ferromagnetic", "kind_of_order_is_decided_in_this_method": false}, "notes_on_the_results": {"notes": ["No value is given. PBEsol loses its moments, so the response would be of another state than the ground state's. Either state may be the real one.", "The remaining notes are on the crystal's structure and ground state.", "The crystal lies 9 meV per atom above another structure of this formula, a measured one (COD 2310532) in space group P6_3/mmc.", "The magnetic order is undecided, since a rougher run with opposed spins, which are slight within the atomic spheres, ended near or below parallel spins and wasn't followed up. DFT often gives a metal weak moments that the real one lacks, so this one's may not be real.", "The ground state leaves out spin–orbit coupling, which is strong on Ta, and can change or remove the moments, and with them the order and any gap."]}, "run_times": {"this_property": ["PBEsol single point (6 atoms, 98 k-points, spin-polarised): 14 s on 4 vCPUs (AMD EPYC).", "PBEsol relaxation (6 atoms, 288 k-points, 8 steps): 38 s on 4 vCPUs (AMD EPYC).", "PBEsol relaxation, 2 runs (6 atoms, 756 k-points): 22 s (5 steps) and 24 s (spin-polarised, 3 steps) on 16 vCPUs (AMD EPYC).", "Together these used 16 vCPU-minutes."]}}